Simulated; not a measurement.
{"formula": "YNbO4", "space_group": "I4_1/a", "property": "point defect", "of": {"defect": "Zr on Y's site"}, "method": {"name": "r²SCAN supercell at one k-point, searched from several starting structures in PBEsol, corrected for its size, and set against HSE06's band edges", "program": "VASP 6.6.1, with our DFT code for the band edges and the permittivity, and pydefect 0.10.1 for the correction", "known_error": "Twenty donors' levels were 0.15 eV from measured ones on average, but the seven deeper than 0.1 eV were 0.4 off and the worst 1.4; formation energies were 0.5 eV off for Schottky and Frenkel pairs, nearly all in halides, and a like calculation of neutral oxygen vacancies was 0.8 eV off."}, "notes": ["Charges from +1 to −1 were calculated, in a supercell of 60 atoms whose images lie 9.9 Å apart. There, at one mean-value k-point, away from Γ, VASP relaxed eight defect structures with PBEsol, and then, with r²SCAN, the best at each charge that the defect held. A relaxation stops, often at its first step in the second functional, once it is predicted to gain under 4 meV more in the first or 8 meV in the second, and that gain is counted. One that runs out of steps may have up to 50 meV left. The size correction (after Kumagai and Oba) uses a static permittivity of 14 to 21 by axis.", "Only the nearest neighbours are listed, so longer bonds may be left out. In such a compound of Nb, HSE06's gap may be too wide as well as too narrow, and the levels' depths err with it. The edges' error also passes into the formation energies of charged states, and of those with a shallow or localised carrier.", "The remaining notes are on the crystal's structure and ground state.", "A measured crystal that otherwise matches it is reported with a distortion to a lower symmetry, which the calculated one lacks.", "In a wide-gap oxide of Ti, V, Nb, Ta, Mo or W, the gap in r²SCAN is typically 0 to 15% below the measured edge of absorption, by our tests."], "caution": "Some of these results are doubtful; see the notes after them.", "structure": {"origin_choice": 2, "cell": {"a": 5.198, "c": 10.983}, "sites": [["Y", "4a", 0, 0.25, 0.125], ["Nb", "4b", 0, 0.25, 0.625], ["O", "16f", 0.1774, 0, 0.2853]], "relaxed_in": "r²SCAN", "starting_structure": "a calculated one from the Materials Project"}, "values": {"host_band_gap_eV": 5.46, "stable_charges": [1, 0], "further_charges_may_be_stable": true, "transition_levels": [{"charges": "+1/0", "above_valence_band_eV": 4.37, "below_conduction_band_eV": 1.08, "kind": "electron localised at the defect"}], "formation_energy_with_fermi_level_at_valence_band_top_eV": {"+1": -3.73, "0": 0.65}, "formation_energy_with_fermi_level_in_mid_gap_eV": -1.0, "growth_for_these_energies": {"favours_the_defect": "most", "chemical_potentials_from_elements_at_0_K_eV": {"Zr": -4.29, "Y": -5.45}, "in_equilibrium_with": ["solid NbO₂ from the Materials Project", "solid ZrO₂ from the Materials Project"]}, "unpaired_electrons": {"+1": 0, "0": 1}, "capture_of_a_carrier": {"charge_before": 0, "captures": "hole", "zero_phonon_line_eV": 4.37, "relaxation_energy_eV": 0.91, "mean_phonon_energy_meV": 76, "huang_rhys_factor": 11.9, "classical_barrier_to_nonradiative_capture_eV": 3.29, "emission_peak_if_radiative_eV": 3.46, "emission_width_at_300_K_eV": 0.65}}, "ground_state": {"method": "r²SCAN", "program": "our DFT code", "energy_above_hull_meV_per_atom": 0, "magnetic_order": "none"}, "notes_on_the_results": {"notes": ["Aligned by the mean electrostatic potential, HSE06's valence-band top lies 0.71 eV below r²SCAN's, and its conduction-band bottom 0.44 eV above r²SCAN's, whose gap is 4.31 eV with the supercell's settings. Unless it is said below, a deep level stays put while those edges move, so its depth changes by that edge's shift.", "At the level (+1/0) the electron is localised on a single Nb (one with 7 O neighbours). Its energy is taken from the orbital that it fills, in the distorted cell with that orbital empty, since r²SCAN would spread it out, and moves with the conduction-band bottom from r²SCAN to HSE06. It isn't known whether the defect can turn negative, since no starting structure put a second electron into the first one's distortion.", "At a charge of +1, it has 8 O at 2.15 to 2.33 Å, where Y had 8 O at 2.34 to 2.37 Å. At a charge of 0 the defect has the localised electron. 77% of its orbital is on one Nb. The Nb's 7 bonds to O, of 1.89 to 2.80 Å, change by between −0.05 and +0.10 Å.", "At a charge of 0 the defect can capture a hole from the valence-band top, which frees 4.37 eV. The atoms then move, by 1.8 amu^½ Å in mass-weighted distance, and give 0.91 eV to phonons, so the emission peaks at 3.46 eV. Of that relaxation, 0.31 eV is the correction for the cell's size, mostly for the ions' polarisation beyond it. The motion and its forces are only those within the cell. By the forces that set off that motion, the phonons' mean energy is 76 meV, and so the Huang–Rhys factor is 12. That makes the band 0.62 eV wide at half its height in the cold, and 0.65 eV at 300 K. The two states' parabolas cross 3.3 eV up, which is the classical barrier to capture without light. Any error in HSE06's gap passes into these energies. Stiff modes rule the phonons' mean energy, so the Huang–Rhys factor is a lower bound. The hole is taken from its band's edge, though by this method it first traps itself in this crystal, by 0.40 eV, which would lower the zero-phonon line by as much. In our tests in GaN, this method's emission peaks were 0.15 to 0.9 eV too low.", "Where Zr has a partly filled d or f shell, its levels are less sure, since r²SCAN misplaces such a shell. At a charge of −1 the extra electrons spread widely from each of the search's usual starting structures that settled in PBEsol, whose conduction band lies too low. A DX centre isn't ruled out.", "By this method an electron also traps itself in the perfect crystal, by 0.70 eV, so no more than the rest of its depth binds it to the defect.", "O₂ is taken as no richer than at 1000 K and 1 bar, and all else is at 0 K. With the Fermi level less than 3.73 eV above the valence-band top its energy is below zero, so it would form until it had pushed the Fermi level back.", "Another form of this crystal is 3 meV per atom lower, so this one may be unstable to a distortion that this supercell can't hold."]}, "run_times": {"this_property": ["Our DFT code, r²SCAN single point (12 atoms, 75 k-points): 5 s on 4 vCPUs (AMD EPYC).", "Our DFT code, HSE06 single point with band energies (12 atoms, 32 k-points, bands at 3 k-points): 29 s on 16 vCPUs (AMD EPYC).", "Our DFT code, r²SCAN single point with band energies (12 atoms, 128 k-points, bands at 4 k-points): 8 s on 4 vCPUs (AMD EPYC).", "Our DFT code, r²SCAN DFPT Γ-point phonons, permittivity and Born charges with their ground state (12 atoms, 75 k-points, further k-points of its own for the field's response): 14 s on 16 vCPUs (AMD EPYC).", "pydefect, finite-size charge corrections, 14 runs: 2 to 3 s each on 4 vCPUs (AMD EPYC), summing to 36 s.", "Its runs, timed or not, include those on the perfect crystal, and any on an element, but not those behind its hull of competing phases."]}}